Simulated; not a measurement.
{"formula": "Fe2GeI8", "space_group": "C2/m", "property": "band gap", "method": {"name": "HSE06, without phonons or spin–orbit coupling, but for the values that name the coupling", "program": "dft", "known_error": "In our tests on 44 magnetic insulators of 3d metals, HSE06 missed the measured gap, mostly an edge of absorption, by 0.7 eV on average, and was usually too wide."}, "notes": ["Whether the gap is direct is judged in the zone of the magnetic cell, which is twice as large as the crystal's primitive cell and folds its bands.", "That is with the moments along c, and is only an estimate, since a magnet's band edges may be other states in the two methods.", "The remaining notes are on the crystal's structure and ground state.", "r²SCAN+U+rVV10 can choose the wrong magnetic order, or give one to a crystal that really has none."], "caution": "The crystal's structure or ground state is in some doubt; see the notes after the results.", "values": {"band_gap_eV": 1.7, "gap_type": "indirect, but nearly direct", "least_direct_gap_eV": 1.72, "band_gap_with_spin_orbit_eV": 1.66, "sizes_of_the_largest_moments_within_atomic_spheres_μB": {"Fe": 3.85, "I": 0.15}}, "structure": {"cell": {"a": 14.586, "b": 8.528, "c": 6.899, "beta": 93.24}, "sites": [["Fe", "4i", 0.1747, 0, 0.6228], ["Ge", "2a", 0, 0, 0], ["I", "4i", 0.1754, 0, 0.2503], ["I", "4i", 0.3399, 0, 0.7443], ["I", "8j", 0.086, 0.2382, 0.7513]], "relaxed_in": "r²SCAN+U+rVV10 (U = 2.5 eV on Fe)", "starting_structure": "a calculated one from the Alexandria database"}, "ground_state": {"method": "r²SCAN+U+rVV10", "program": "dft", "energy_above_hull_meV_per_atom": 129, "band_gap_eV": 1.15, "band_gap_with_spin_orbit_eV": 1.11, "magnetic_order": "antiferromagnetic"}, "notes_on_the_results": {"notes": ["The gap with spin–orbit coupling is HSE06's, less the 0.04 eV that the coupling takes from the gap in r²SCAN+U+rVV10 on this structure.", "The remaining notes are on the crystal's structure and ground state.", "The crystal's relaxation moved far from the starting structure."]}, "run_times": {"this_property": ["HSE06 single point with band energies (22 atoms, 12 k-points, bands at 8 k-points, spin-polarised): 97 s on 32 vCPUs (Intel Xeon)."]}}